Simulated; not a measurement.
{"formula": "CoIr8", "space_group": "I4/mmm", "property": "magnetic ground state among collinear orders", "method": {"name": "r²SCAN", "program": "dft", "known_error": "On metals of V to Ni other than oxides and halides in our tests, it told rightly whether a magnet has a net moment or is an antiferromagnet in 82 of 96, made strong magnets' net moments 14% too large on average, and gave moments to 13 of 22 that have no magnetic order. Its competing phases and elements may have used one too. Put on one zero, their energies agreed within 0.13 meV per atom in nine of ten, but about one magnetic run in fifty ended in another state."}, "notes": ["The moments are spins alone, and a site's is that within a sphere whose radius is about 0.4 of its atom's shortest bond.", "A label such as Ir1 counts that element's sites, in the structure's order.", "The values with spin–orbit coupling rest on a further run, with no atom moved and the spins started along c. All the others leave it out.", "r²SCAN puts the magnetic metals Cr, Fe and Co too low in energy beside many of their compounds, so one that has been made can seem unstable, most of all where that element is among its competing phases.", "r²SCAN can give a metal moments that are too large, or that the real one lacks, and can choose the wrong order."], "caution": "Some of these results are doubtful; see the notes after them.", "structure": {"cell": {"a": 8.096, "c": 3.819}, "sites": [["Co", "2a", 0, 0, 0], ["Ir", "8h", 0.3339, 0.3339, 0], ["Ir", "8i", 0.3319, 0, 0]], "relaxed_in": "r²SCAN", "starting_structure": "a calculated one from the Alexandria database"}, "values": {"magnetic_order": "antiferromagnetic", "kind_of_order_is_decided_in_this_method": true, "net_moment_μB_per_formula_unit": 0.0, "site_moments_μB": {"Co": [1.89, -1.89], "Ir1": [0.13, -0.13]}, "with_spin_orbit": {"sizes_of_spin_moments_μB": {"Co": 1.88}}, "without_it_on_the_same_k_points": {"sizes_of_spin_moments_μB": {"Co": 1.88}}, "list_of_orders": [{"order": "the ground state's order (spins opposed in none of the Co–Co pairs at 3.82 Å and all at 6.04 Å)", "energy_meV_per_magnetic_atom": -36}, {"order": "spins opposed in none of the Co–Co pairs at 3.82 Å and half at 6.04 Å", "energy_meV_per_magnetic_atom": -30}, {"order": "parallel spins", "energy_meV_per_magnetic_atom": 0}, {"order": "spins opposed in all of the Co–Co pairs at 3.82 Å and half at 6.04 Å", "energy_meV_per_magnetic_atom": 0.1}]}, "ground_state": {"method": "r²SCAN", "program": "dft", "energy_above_hull_meV_per_atom": 25}, "notes_on_the_results": {"notes": ["By their coarse meshes of k-points, the list's energies can be several meV off.", "Spins are parallel out to 3.82 Å, and opposed in all of the Co–Co pairs at 6.04 Å and in none at 7.64 Å. The spins form alternating (100) layers, 4.0 Å apart.", "This is the lowest state found from five collinear starts. The list's distances and energies, per Co, are from rougher runs with fewer k-points, on the structure relaxed from parallel spins. With the full k-points, and relaxed only where that promised a gain, this state lies 12.0 meV per Co below parallel spins. Relaxing this order promised next to no gain, so its structure is the one to which the parallel start relaxed. The list leaves out the state without moments, which lies at +198.", "The list's differences are far larger than the final runs', so its states probably have other fillings of the orbitals, and those differences aren't couplings of the spins."]}}